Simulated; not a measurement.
{"formula": "Ra3Bi2MgO9", "space_group": "P-3m1", "property": "electric field gradients and quadrupole couplings", "method": {"name": "r²SCAN", "program": "dft", "known_error": "In our tests on 74 crystals, 83 quadrupole couplings of various elements lay typically 10% from the measured ones, and within 25% four times in five, though small ones can be far off."}, "notes": ["The gradients are for atoms at rest. Vzz is the tensor's principal value of largest size. A coupling is the size of eQVzz/h, for the isotope's tabulated quadrupole moment Q (Stone, IAEA, INDC(NDS)-0833, 2021, and for Bi arXiv:2503.19488). A site's number counts its element's sites in the structure's order. The gradients are calculated with harder PAW data than usual, which can change the gradients at elements other than Bi by about a tenth.", "Spin–orbit coupling is left out, which can move the gradients at and beside Bi. In our tests it moved some heavy elements' by next to nothing, and Bi's in Bi₂Se₃ by over half.", "The remaining notes are on the crystal's structure and ground state.", "Nearly all the compounds of Ra from which the hull is built are copies of like elements' compounds, so a missing competing phase is likelier than usual."], "caution": "The crystal's structure or ground state is in some doubt; see the notes after the results.", "structure": {"cell": {"a": 6.013, "c": 7.377}, "sites": [["Ra", "1a", 0, 0, 0], ["Ra", "2d", "1/3", "2/3", 0.3392], ["Bi", "2d", "1/3", "2/3", 0.8216], ["Mg", "1b", 0, 0, 0.5], ["O", "3e", 0.5, 0, 0], ["O", "6i", 0.1669, 0.8331, 0.6691]], "relaxed_in": "r²SCAN", "starting_structure": "a guess, made by putting other elements into another crystal's structure, with its cell estimated from like compounds, by learned potentials and a fit to DFT's volumes"}, "values": {"sites": {"Ra1": {"Vzz_1e21_V_per_m2": -8.18, "asymmetry": 0.0}, "Ra2": {"Vzz_1e21_V_per_m2": 5.13, "asymmetry": 0.0}, "Bi": {"Vzz_1e21_V_per_m2": 8.88, "asymmetry": 0.0, "Vzz_axis": "along c", "isotope": "209Bi", "quadrupole_coupling_size_MHz": 90.6, "highest_NQR_line_MHz": 15.1}, "Mg": {"Vzz_1e21_V_per_m2": -0.06, "asymmetry": 0.0, "isotope": "25Mg", "quadrupole_coupling_size_MHz": 0.27, "highest_NQR_line_MHz": 0.081}, "O1": {"Vzz_1e21_V_per_m2": 15.3, "asymmetry": 0.01, "isotope": "17O", "quadrupole_coupling_size_MHz": 9.48, "highest_NQR_line_MHz": 2.85}, "O2": {"Vzz_1e21_V_per_m2": 12.0, "asymmetry": 0.01, "isotope": "17O", "quadrupole_coupling_size_MHz": 7.44, "highest_NQR_line_MHz": 2.23}}}, "ground_state": {"method": "r²SCAN", "program": "dft", "energy_above_hull_meV_per_atom": 0, "magnetic_order": "none"}, "notes_on_the_results": {"notes": ["By Löwdin's projections, Bi's p orbital along the axis of Vzz holds 0.56 electrons, and the two across it 0.57 each on average. These counts move charge from anions to cations, so they compare only between sites with like neighbours, and to about 0.03 electron. In our tests an imbalance of under 0.2 electron followed the gradient poorly.", "At Ra1, Ra2, Mg, O1 and O2, a coarser mesh of k-points may change the gradient by up to a quarter, or by 0.04 × 10²¹ V/m² where it is small.", "The remaining notes are on the crystal's structure and ground state.", "The ground state's bands, in r²SCAN, touch or overlap only slightly, and that functional can close a real gap.", "Spin–orbit coupling takes the ground state's density of states at the Fermi level from 0.04 to 0.00 per eV per atom."]}, "run_times": {"this_property": ["r²SCAN single point with electric field gradients, 2 runs (15 atoms, 800 eV cutoff): 24 s (448 k-points) and 34 s (972 k-points) on 16 vCPUs (Intel Xeon).", "r²SCAN single point (15 atoms, 448 k-points): 15 s on 16 vCPUs (Intel Xeon).", "Together these used 19 vCPU-minutes."]}}